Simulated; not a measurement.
{"formula": "ZrNi4Zn", "space_group": "F-43m", "property": "shifts of the vibrations at Γ with pressure", "method": {"name": "harmonic modes at Γ, from force constants by perturbation theory in r²SCAN, in cells with 2% less and more volume, with the shape and atoms relaxed", "program": "The DFT code, with our own scripts for the modes and their slopes", "known_error": "In our only test on a metal, Sb, the slope was nearly twice the measured one, while in 14 insulators without moments, half of 62 measured slopes, all under 10 cm⁻¹ per GPa, were met within 0.4."}, "notes": ["A Grüneisen parameter is −d ln ν/d ln V, and a slope is that times the frequency over the bulk modulus, both at zero pressure and 0 K.", "In our tests, two codes' Grüneisen parameters differed by up to 0.15 for lines above 170 cm⁻¹, and mostly by up to 0.4 for those from 90 to 150, and none under 90 was compared. For a line near 90 cm⁻¹ that pressure softens fast, they were −5.9 and −4.4.", "In our tests on 20 non-magnetic metals in r²SCAN, 1.5 times the k-points along each axis changed the highest line's Grüneisen parameter by 3% or less in 18, and by 10 and 14% in the other two.", "The k-points can move a metal's low modes far: in our tests a denser mesh raised one by half in one metal, and made a large imaginary one real in another."], "caution": "Some of these results are doubtful; see the notes after them.", "values": {"highest_mode_slope_cm-1_per_GPa": 4.2, "highest_mode_gruneisen_parameter": 2.03, "least_gruneisen_parameter_of_modes_from_50_cm-1": 0.6, "modes": [{"frequency_cm-1": 99, "symmetry": "T1", "allowed_in": "neither Raman nor infrared", "gruneisen_parameter": 0.6, "slope_cm-1_per_GPa": 0.3, "kinetic_energy_and_motion": "Ni 100%"}, {"frequency_cm-1": 131, "symmetry": "T2", "allowed_in": "Raman and infrared", "gruneisen_parameter": 2.6, "slope_cm-1_per_GPa": 1.9, "kinetic_energy_and_motion": "Zn 59%, Ni 34%"}, {"frequency_cm-1": 187, "symmetry": "T2", "allowed_in": "Raman and infrared", "gruneisen_parameter": 1.94, "slope_cm-1_per_GPa": 1.9, "kinetic_energy_and_motion": "Zr 68%, Zn 24%"}, {"frequency_cm-1": 237, "symmetry": "E", "allowed_in": "Raman", "gruneisen_parameter": 1.86, "slope_cm-1_per_GPa": 2.4, "kinetic_energy_and_motion": "Ni 100%"}, {"frequency_cm-1": 295, "symmetry": "T2", "allowed_in": "Raman and infrared", "gruneisen_parameter": 1.94, "slope_cm-1_per_GPa": 3.1, "kinetic_energy_and_motion": "Ni 99%"}, {"frequency_cm-1": 386, "symmetry": "A1", "allowed_in": "Raman", "gruneisen_parameter": 2.03, "slope_cm-1_per_GPa": 4.2, "kinetic_energy_and_motion": "Ni 100%"}], "bulk_modulus_GPa": 187}, "structure": {"cell": {"a": 6.711}, "sites": [["Zr", "4a", 0, 0, 0], ["Ni", "16e", 0.6241, 0.6241, 0.6241], ["Zn", "4c", 0.25, 0.25, 0.25]], "relaxed_in": "r²SCAN", "starting_structure": "a calculated one from the Materials Project"}, "ground_state": {"method": "r²SCAN", "program": "dft", "energy_above_hull_meV_per_atom": 0, "magnetic_order": "none"}, "notes_on_the_results": {"notes": ["If it's really a metal, free electrons largely hide the infrared lines.", "A separate calculation of its harmonic spectrum, by frozen waves, found no imaginary mode at its own wavevectors."]}, "run_times": {"this_property": ["r²SCAN relaxation in a fixed cell, 3 runs (6 atoms, 11×11×11 k-mesh): from 13 s to 16 s (both of those: 2 steps) on 4 vCPUs (AMD EPYC), summing to 44 s.", "r²SCAN DFPT Γ-point phonons with their ground state, 3 runs (6 atoms, 11×11×11 k-mesh): 2.8 to 4.5 min each on 16 vCPUs (AMD EPYC), summing to 12 min.", "Together these used 3.2 vCPU-hours."]}}